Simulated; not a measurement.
{"material": "amorphous Ge₀.₅Ta₀.₅O₁.₃₇N₀.₅₉ on 4H-SiC", "family": "amorphous insulators on GaN and silicon carbide", "design": {"channel": "4H-SiC", "host": "Ta", "guest": "Ge", "share": 0.5, "nitrogen": 0.3}, "what": "one cell of amorphous Ge₀.₅Ta₀.₅O₁.₃₇N₀.₅₉", "formula": "Ta18Ge18N20O51", "method": "Quenched from the melt with the learned potential PET-MAD, which also gave the vibrations, and relaxed with its cell in r²SCAN (our DFT code). The gap with vibrations is from one snapshot, so its difference from the gap at rest is noisy. A gap is at Γ. It passes over one filled level for every 20 anions, and up to as many empty ones that are spread over fewer than ten atoms. The optical permittivity is from r²SCAN in VASP.", "check_against_measurements": {"summary": "Barriers for holes were compared with 18 photoemission values from three groups, mostly of simple oxides on GaN. A change of insulator within one group's values was 0.63 eV off, against 1.03 eV for predicting no change, but among the metal oxides alone it was hardly better than predicting no change. Barriers for electrons failed the same check (1.6 eV off, no better than no change), and oxynitrides, the interface's own dipole and the other properties are unchecked.", "properties": {"barrier for holes": {"bar": "missed, with an error in a change of 0.63 eV, where 0.5 was allowed and predicting no change gives 1.03", "least_change_taken_as_resolved": "0.65 eV"}}, "failed": {"barrier for electrons": "an error in a change of 1.63 eV, against a bar of 0.50 and 1.60 for predicting no change"}}, "known_limit": "Against 12 measured cases on GaN and SiC, ten of this method's conduction edges were within about 0.8 eV, as often high as low. MgO's was about 3 eV too low, and that of an oxide of Al and Ti 1.5 eV too high. So a change in the barrier for electrons between insulators was no better than predicting none.", "caveats": ["By our own rule, a cell is partly crystallised if its cations' strongest Bragg peak is over half a perfect crystal's. Glassy ones have 0.15 to 0.4 of it, and some lie between.", "The hybrid's gaps of these glasses can miss those of real films by about 2 eV either way. Silica's is 9.9 eV against a measured 8.9 (Afanas'ev and Stesmans, 2000), and MgO's barriers on GaN are 2.3 eV for holes and 0.1 for electrons, against a measured 1.2 and 2.8 (Supardan and colleagues, 2019)."], "quench_ps": 15.0, "partly_crystallised": false, "density_g_cm3": 6.414, "optical_permittivity_zz": 4.248, "gap_ev": {"r2scan": 3.325, "hse06": 4.256, "dielectric_dependent_pbe0": 4.891, "dielectric_dependent_pbe0_with_vibrations": 4.553}, "cations": {"Ge": {"anions_around": 4.111, "median_bond_angstrom": 1.793}, "Ta": {"anions_around": 5.778, "median_bond_angstrom": 1.988}}, "largest_force_left_ev_angstrom": 0.024, "structure_from_learned_potential": {"lattice_angstrom": [[11.399, 0.0, 0.0], [0.0, 11.399, 0.0], [0.0, 0.0, 11.399]], "sites_fractional": [["O", 0.3491, 0.6228, 0.8358], ["O", 0.4059, 0.0649, 0.7426], ["O", 0.8168, 0.3267, 0.8464], ["N", 0.4178, 0.8148, 0.6714], ["N", 0.7155, 0.1405, 0.3512], ["O", 0.652, 0.945, 0.714], ["Ge", 0.9728, 0.4061, 0.0644], ["Ge", 0.7764, 0.0454, 0.2335], ["Ta", 0.4107, 0.0481, 0.372], ["Ge", 0.9617, 0.5511, 0.2916], ["Ge", 0.7852, 0.2331, 0.4661], ["Ge", 0.052, 0.2163, 0.4043], ["Ta", 0.535, 0.0062, 0.0734], ["N", 0.9951, 0.8309, 0.0107], ["O", 0.2913, 0.6991, 0.2393], ["O", 0.8191, 0.5191, 0.3289], ["Ge", 0.3688, 0.4638, 0.5626], ["O", 0.5937, 0.5603, 0.395], ["O", 0.9161, 0.0236, 0.1708], ["Ta", 0.9198, 0.6882, 0.9239], ["O", 0.7965, 0.7297, 0.0426], ["O", 0.7191, 0.4878, 0.65], ["Ta", 0.3051, 0.3201, 0.3352], ["Ge", 0.7845, 0.8681, 0.7041], ["O", 0.9547, 0.4475, 0.5702], ["O", 0.7656, 0.7412, 0.6181], ["N", 0.6047, 0.677, 0.8137], ["O", 0.3547, 0.9502, 0.5193], ["N", 0.6205, 0.3737, 0.2189], ["Ta", 0.2632, 0.3826, 0.0108], ["Ta", 0.9245, 0.8402, 0.1711], ["Ge", 0.2746, 0.8184, 0.5917], ["O", 0.1098, 0.1644, 0.2704], ["Ta", 0.113, 0.2682, 0.8198], ["O", 0.9112, 0.2753, 0.3862], ["N", 0.6726, 0.1256, 0.1241], ["N", 0.9958, 0.1489, 0.7912], ["N", 0.521, 0.971, 0.2507], ["Ge", 0.6864, 0.4507, 0.3431], ["O", 0.4486, 0.5806, 0.6178], ["O", 0.6837, 0.3481, 0.4549], ["N", 0.4455, 0.2024, 0.2898], ["O", 0.8648, 0.2974, 0.0791], ["Ta", 0.1991, 0.5771, 0.7833], ["O", 0.2605, 0.3459, 0.1803], ["O", 0.147, 0.0322, 0.0762], ["O", 0.2954, 0.1724, 0.4452], ["N", 0.2756, 0.9682, 0.2966], ["Ge", 0.8438, 0.1329, 0.7401], ["O", 0.1978, 0.1735, 0.691], ["O", 0.9445, 0.6863, 0.2257], ["Ge", 0.4643, 0.679, 0.7415], ["O", 0.7564, 0.1071, 0.8641], ["O", 0.2219, 0.7572, 0.4581], ["Ta", 0.7499, 0.2341, 0.9784], ["N", 0.4044, 0.3249, 0.6204], ["O", 0.2085, 0.4876, 0.61], ["O", 0.9301, 0.5383, 0.0063], ["O", 0.0842, 0.3245, 0.9905], ["N", 0.2225, 0.5401, 0.0135], ["N", 0.0711, 0.8739, 0.2619], ["Ge", 0.1334, 0.9051, 0.9896], ["N", 0.3675, 0.4661, 0.3985], ["N", 0.8118, 0.2413, 0.6271], ["O", 0.8503, 0.5789, 0.7948], ["O", 0.0243, 0.3937, 0.7668], ["O", 0.6211, 0.8885, 0.0116], ["Ta", 0.3442, 0.0679, 0.8989], ["Ta", 0.608, 0.8423, 0.3159], ["Ta", 0.8549, 0.405, 0.7014], ["Ta", 0.5208, 0.946, 0.6066], ["N", 0.504, 0.0988, 0.5263], ["O", 0.3774, 0.9641, 0.0293], ["Ge", 0.5514, 0.431, 0.0837], ["Ta", 0.6251, 0.7096, 0.0418], ["O", 0.0233, 0.4408, 0.2044], ["Ge", 0.7193, 0.6276, 0.7194], ["O", 0.2272, 0.7905, 0.0309], ["Ge", 0.1366, 0.0198, 0.2289], ["O", 0.4247, 0.381, 0.0106], ["N", 0.1493, 0.3411, 0.4219], ["O", 0.4327, 0.5411, 0.1618], ["Ge", 0.603, 0.2168, 0.2548], ["O", 0.8825, 0.989, 0.67], ["O", 0.4981, 0.1214, 0.9543], ["Ge", 0.0924, 0.4633, 0.5038], ["O", 0.6242, 0.3257, 0.9831], ["N", 0.7656, 0.8839, 0.2584], ["O", 0.2363, 0.4036, 0.8289], ["O", 0.6102, 0.8832, 0.4835], ["O", 0.0611, 0.5775, 0.405], ["O", 0.1591, 0.9148, 0.6388], ["O", 0.8528, 0.8077, 0.8249], ["Ta", 0.4598, 0.6138, 0.3159], ["O", 0.2575, 0.2063, 0.9254], ["O", 0.6357, 0.5453, 0.0298], ["O", 0.4584, 0.7189, 0.0055], ["Ta", 0.3185, 0.6641, 0.0712], ["Ta", 0.0726, 0.0498, 0.6552], ["Ge", 0.2162, 0.8186, 0.3196], ["N", 0.0421, 0.1024, 0.5098], ["N", 0.5878, 0.7085, 0.2074], ["O", 0.2045, 0.9679, 0.8668], ["O", 0.2074, 0.6966, 0.6753], ["O", 0.4575, 0.7575, 0.3866], ["O", 0.0724, 0.6519, 0.8559], ["Ta", 0.3663, 0.1719, 0.6038]]}, "structure_after_r2scan": {"lattice_angstrom": [[11.533, 0.104, 0.095], [0.104, 11.482, 0.011], [0.095, 0.011, 11.069]], "sites_fractional": [["O", 0.3598, 0.6229, 0.8578], ["O", 0.4078, 0.0593, 0.7441], ["O", 0.817, 0.3316, 0.851], ["N", 0.4215, 0.8132, 0.674], ["N", 0.7158, 0.1415, 0.3539], ["O", 0.6542, 0.9475, 0.7142], ["Ge", 0.9677, 0.4038, 0.0714], ["Ge", 0.7756, 0.0454, 0.2334], ["Ta", 0.4074, 0.0451, 0.3683], ["Ge", 0.9552, 0.5544, 0.2984], ["Ge", 0.7877, 0.2348, 0.4636], ["Ge", 0.0541, 0.2187, 0.4056], ["Ta", 0.5381, 0.006, 0.0678], ["N", 0.9953, 0.8287, 0.0087], ["O", 0.295, 0.7023, 0.2277], ["O", 0.8108, 0.5289, 0.3318], ["Ge", 0.3642, 0.4682, 0.5634], ["O", 0.5845, 0.5601, 0.4001], ["O", 0.9167, 0.0229, 0.1729], ["Ta", 0.918, 0.684, 0.9231], ["O", 0.7956, 0.7267, 0.0429], ["O", 0.7212, 0.4927, 0.6469], ["Ta", 0.3101, 0.3221, 0.3421], ["Ge", 0.7856, 0.8699, 0.7019], ["O", 0.9541, 0.4479, 0.5679], ["O", 0.7712, 0.7438, 0.6123], ["N", 0.609, 0.6826, 0.8142], ["O", 0.3569, 0.9487, 0.5205], ["N", 0.6163, 0.3766, 0.2194], ["Ta", 0.2634, 0.3809, 0.0111], ["Ta", 0.9283, 0.8425, 0.1749], ["Ge", 0.2797, 0.8151, 0.5942], ["O", 0.1088, 0.1632, 0.267], ["Ta", 0.1095, 0.2647, 0.8242], ["O", 0.9136, 0.2751, 0.3823], ["N", 0.6716, 0.1251, 0.124], ["N", 0.9966, 0.1446, 0.7974], ["N", 0.5216, 0.9696, 0.2475], ["Ge", 0.6821, 0.4549, 0.3444], ["O", 0.4468, 0.5703, 0.6354], ["O", 0.6857, 0.3499, 0.4564], ["N", 0.4471, 0.2018, 0.2912], ["O", 0.8599, 0.2989, 0.0875], ["Ta", 0.2063, 0.5749, 0.7987], ["O", 0.2634, 0.3479, 0.1849], ["O", 0.1495, 0.0269, 0.0719], ["O", 0.2899, 0.1661, 0.4415], ["N", 0.2758, 0.9638, 0.294], ["Ge", 0.849, 0.1314, 0.7399], ["O", 0.1985, 0.166, 0.6948], ["O", 0.9427, 0.689, 0.229], ["Ge", 0.4664, 0.6796, 0.75], ["O", 0.7578, 0.1109, 0.8659], ["O", 0.2319, 0.7485, 0.4583], ["Ta", 0.7496, 0.237, 0.9812], ["N", 0.3936, 0.3214, 0.6049], ["O", 0.2068, 0.4962, 0.6133], ["O", 0.9271, 0.5362, 0.0112], ["O", 0.0824, 0.3254, 0.9968], ["N", 0.2209, 0.54, 0.0018], ["N", 0.0733, 0.8739, 0.2649], ["Ge", 0.13, 0.903, 0.9811], ["N", 0.3635, 0.4738, 0.3959], ["N", 0.814, 0.2423, 0.6279], ["O", 0.8496, 0.5806, 0.795], ["O", 0.0181, 0.383, 0.7661], ["O", 0.6279, 0.8916, 0.002], ["Ta", 0.3401, 0.0666, 0.9028], ["Ta", 0.6089, 0.8401, 0.3138], ["Ta", 0.8526, 0.4038, 0.6991], ["Ta", 0.5199, 0.9456, 0.6111], ["N", 0.5, 0.0954, 0.5235], ["O", 0.3813, 0.9594, 0.0268], ["Ge", 0.5485, 0.4336, 0.0791], ["Ta", 0.6283, 0.71, 0.0308], ["O", 0.0184, 0.4411, 0.2132], ["Ge", 0.7234, 0.6317, 0.7156], ["O", 0.2276, 0.7876, 0.0119], ["Ge", 0.1375, 0.0183, 0.2301], ["O", 0.4226, 0.3835, 0.005], ["N", 0.1517, 0.3397, 0.4287], ["O", 0.4329, 0.5467, 0.1517], ["Ge", 0.6028, 0.219, 0.2568], ["O", 0.8844, 0.9881, 0.6698], ["O", 0.489, 0.1264, 0.9576], ["Ge", 0.0939, 0.4658, 0.5065], ["O", 0.6202, 0.3235, 0.9805], ["N", 0.764, 0.8854, 0.2571], ["O", 0.2329, 0.3999, 0.8248], ["O", 0.6093, 0.8775, 0.4854], ["O", 0.0582, 0.5815, 0.4089], ["O", 0.1578, 0.9071, 0.6297], ["O", 0.8498, 0.8072, 0.826], ["Ta", 0.4588, 0.6198, 0.3105], ["O", 0.256, 0.2086, 0.9314], ["O", 0.6321, 0.5459, 0.0202], ["O", 0.4646, 0.7359, 0.0069], ["Ta", 0.3242, 0.6657, 0.052], ["Ta", 0.0762, 0.0436, 0.6598], ["Ge", 0.2192, 0.8153, 0.3175], ["N", 0.0439, 0.106, 0.5153], ["N", 0.5921, 0.7053, 0.2062], ["O", 0.1998, 0.9727, 0.8566], ["O", 0.2255, 0.6978, 0.6922], ["O", 0.4552, 0.7618, 0.3837], ["O", 0.0667, 0.6431, 0.8493], ["Ta", 0.3611, 0.1685, 0.6022]]}, "run_times": ["r²SCAN and HSE06 on the channel's crystal in our DFT code (8 atoms): 8 s on 16 vCPUs (Intel Xeon).", "melt, quench and vibrations of the glass with PET-MAD, 6 runs (107 atoms): 2,219 to 2,381 s each on 4 vCPUs (AMD EPYC).", "r²SCAN relaxation of the glass in our DFT code, 6 runs (107 atoms): 186 to 744 s each on 16 vCPUs (AMD EPYC, Intel Xeon).", "levels of the glass in our DFT code, once with HSE06 and twice with dielectric-dependent PBE0, 6 runs (107 atoms): 331 to 685 s each on 16 vCPUs (AMD EPYC, Intel Xeon).", "melt and quench of the insulator on the channel with PET-MAD, 10 runs (279 atoms): 1,032 to 4,275 s each on 16 vCPUs (AMD EPYC, Intel Xeon).", "r²SCAN relaxation of the stack in our DFT code, 10 runs (375 atoms): 176 to 463 s each on 16 vCPUs (AMD EPYC, Intel Xeon)."]}